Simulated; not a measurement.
{"formula": "Cu2O(SO4)", "space_group": "C2/m", "property": "relaxed structure and ground state", "method": {"name": "PBE", "program": "dft", "in_general": "The crystal is relaxed with density functional theory in a plane-wave PAW code, using PBE, a GGA functional, with spin. DFT starts from a learned potential's guess (PET-MAD or PET-OMat) where that lies near the starting structure, and from the starting structure too where the guess goes far. A few collinear magnetic orders are tried wherever a moment survives, and the relaxation keeps the starting symmetry unless such an order lowers it. All this is at 0 K, for perfectly ordered crystals, without zero-point energy, spin–orbit coupling, a Hubbard U or long-range dispersion forces."}, "caution": "Some of these results are doubtful; see the notes after them.", "structure": {"cell": {"a": 9.529, "b": 6.433, "c": 7.944, "beta": 123.98}, "sites": [["Cu", "4e", 0.25, 0.25, 0], ["Cu", "4i", 0.0803, 0, 0.2176], ["S", "4i", 0.4032, 0, 0.6841], ["O", "4i", 0.1495, 0, 0.0179], ["O", "4i", 0.3064, 0, 0.4587], ["O", "4i", 0.2968, 0, 0.7635], ["O", "8j", 0.0166, 0.3082, 0.7547]], "relaxed_in": "PBE", "starting_structure": "a measured one from the Crystallography Open Database", "before_relaxation": {"space_group": "C2/m", "cell": {"a": 9.37, "b": 6.319, "c": 7.639, "beta": 122.34}, "sites": [["Cu", "4e", 0.25, 0.25, 0], ["Cu", "4i", 0.0721, 0, 0.2182], ["S", "4i", 0.3976, 0, 0.6843], ["O", "4i", 0.1514, 0, 0.0217], ["O", "4i", 0.2947, 0, 0.4593], ["O", "4i", 0.2962, 0, 0.7768], ["O", "8j", 0.0084, 0.3094, 0.7502]]}}, "values": {"volume_Å3_per_atom": 12.62, "density_g_per_cm3": 3.93, "formation_energy_eV_per_atom": -0.898, "band_gap_eV": 0.33, "least_direct_gap_eV": 0.36, "magnetic_order": "antiferromagnetic", "net_spin_moment_μB_per_formula_unit": 0.0, "largest_atomic_spin_moment_μB": 0.51}, "measured": ["Measured at an unlisted temperature: a = 9.370 Å, b = 6.319 Å, c = 7.639 Å and β = 122.34° (Effenberger, Monatshefte für Chemie - Chemical Monthly, 1985; COD 9009694). The relaxed volume is 5.7% larger. In the measured cell, the relaxed fractional coordinates put every atom within 0.12 Å of its measured place."], "notes_on_the_results": {"notes": ["Relaxed Cu₂O(SO₄): space group C2/m, 16 atoms in the primitive cell, 12.62 Å³ per atom, 3.93 g/cm³", "Neighbours: Cu1 has 6 O (2 at 1.92, 2 at 2.01 and 2 at 2.69 Å) [CuO₄ square, angles 84 to 96°]. Cu2 has 5 O at 1.92 to 2.25 Å [distorted CuO₅ trigonal bipyramid]. S has 4 O (1 at 1.46, 1 at 1.49 and 2 at 1.53 Å). O1 has 4 Cu (2 at 1.92, 1 at 1.93 and 1 at 2.03 Å). O2 has 1 S at 1.49 Å and 1 Cu at 1.92 Å (S–O–Cu 143°). O3 has 1 S at 1.46 Å and 2 Cu at 2.69 Å. O4 has 1 S at 1.53 Å and 2 Cu at 2.01 and 2.25 Å. The shortest Cu–Cu distance is 2.90 Å.", "Formation energy: −0.898 eV per atom, from fcc Cu (space group Fm-3m), orthorhombic S₈ (space group Fddd) and O₂ molecules.", "Magnetism: antiferromagnetic, with no net moment. Spins are parallel out to 2.90 Å, and opposed in half of the Cu1–Cu2 pairs at 3.07 Å and in all of the Cu1–Cu1 pairs at 3.22 Å. The spins form (010) layers 1.6 Å apart, two up and two down. The moments within atomic spheres, whose radii are about 0.4 of each atom's shortest bond and so grow with it, are Cu1 ±0.45, Cu2 ±0.51, O1 ±0.22, O4 ±0.03 μB.", "This is the lowest state found from 15 collinear starts. On the structure relaxed from parallel spins, rougher runs with fewer k-points give the states these energies in meV per Cu, by the share of pairs that are opposed: none of Cu2–Cu2 at 2.89 Å, half of Cu1–Cu2 at 3.06 Å, none of Cu1–Cu1 at 4.78 Å and none of Cu2–Cu2 at 4.97 Å, −9.4; this order (none of Cu2–Cu2 at 2.89 Å, half of Cu1–Cu2 at 3.06 Å, none of Cu1–Cu1 at 4.78 Å and all of Cu2–Cu2 at 4.97 Å), −9.1; all of Cu2–Cu2 at 2.89 Å, half of Cu1–Cu2 at 3.06 Å, all of Cu1–Cu1 at 4.78 Å and none of Cu2–Cu2 at 4.97 Å, −3.2; none of Cu2–Cu2 at 2.89 Å, all of Cu1–Cu2 at 3.06 Å, none of Cu1–Cu1 at 4.78 Å and none of Cu2–Cu2 at 4.97 Å, 0. With each relaxed and with the full k-points, this state lies 12.0 meV per Cu below the state that parallel spins led to. The order that is lowest in the list has no final run to set against this one, so the pattern of the opposed spins is in doubt. Some spins of a parallel start turned over by themselves, so there is no relaxed parallel state to compare with. The list leaves out further states, from −2.1 up. In the list, the state at 0 is a metal.", "This order shifts atoms by up to 0.02 Å, which is averaged out in the structure above. Before that averaging, Cu1 has 6 O (4 at 1.92 to 2.02 and 2 at 2.68 to 2.71 Å).", "Band gap (PBE): 0.33 eV, indirect. The least direct gap is 0.36 eV. That is in the zone of the magnetic cell, which is twice as large as the crystal's primitive cell and folds its bands."], "on_the_method": {"caveats": ["The order that is lowest in the list has no final run to set against this one, so the pattern of the opposed spins is in doubt."]}}, "run_times": {"this_calculation": ["PBE single point (16 atoms, 48 k-points, spin-polarised): 29 s on 4 vCPUs (Intel Xeon).", "PBE relaxation, 3 runs (spin-polarised): from 20 s (16 atoms, 192 k-points, 7 steps) to 26 s (16 atoms, 192 k-points, 8 steps) on 16 vCPUs (AMD EPYC), summing to 70 s.", "PBE single point, 6 runs (16 atoms, light settings): from 9 s (100 k-points) to 25 s (100 k-points, spin-polarised) on 4 vCPUs (Intel Xeon), summing to 89 s.", "PBE single point, 15 runs (spin-polarised): from 5 s (32 atoms, 50 k-points, light settings) to 2.2 min (32 atoms, 240 k-points) on 16 vCPUs, summing to 4.8 min.", "PBE single point with band energies, 3 runs (32 atoms, 240 k-points, spin-polarised): from 61 s (bands at 44 k-points) to 1.8 min (bands at 125 k-points) on 16 vCPUs (AMD EPYC), summing to 4.0 min.", "Together these used 2.8 vCPU-hours."]}}